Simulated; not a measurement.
{"formula": "Ba3Nb2O8", "space_group": "R-3m", "property": "large polarons", "method": {"name": "r²SCAN, by Fröhlich's model and Feynman's solution of it, from the band masses, the Born charges and the vibrations at Γ", "program": "dft", "known_error": "In our tests on six simple semiconductors and halides, the electrons' coupling lay within 20% of the value that follows from measurements in five (listed by Devreese, arXiv:cond-mat/0004497) and was half of it in CuCl (whose measured phonon we took from memory), and holes, edges of d or f bands and compounds of Pb, Bi or Po weren't tested."}, "notes": ["The remaining notes are on the crystal's structure and ground state.", "In a wide-gap oxide of Ti, V, Nb, Ta, Mo or W, the gap in r²SCAN is typically 0 to 15% below the measured edge of absorption, by our tests."], "structure": {"cell": {"a": 6.062, "c": 21.362}, "sites": [["Ba", "3a", 0, 0, 0], ["Ba", "6c", 0, 0, 0.1993], ["Nb", "6c", 0, 0, 0.4056], ["O", "6c", 0, 0, 0.3196], ["O", "18h", 0.1663, 0.8337, 0.5655]], "relaxed_in": "r²SCAN", "starting_structure": "a measured one from the Crystallography Open Database"}, "values": {"electron_frohlich_coupling": null, "electron_polaron_binding_meV": null, "electron_polaron_mass_m_e": null, "hole_frohlich_coupling": null, "hole_polaron_binding_meV": null, "hole_polaron_mass_m_e": null, "mean_longitudinal_polar_phonon_meV": null}, "ground_state": {"method": "r²SCAN", "program": "dft", "energy_above_hull_meV_per_atom": 24, "magnetic_order": "none"}, "notes_on_the_results": {"notes": ["A vibration at Γ is imaginary, at 47i cm⁻¹, so the crystal would distort. That vibration's kinetic energy is 100% O. The model can't be solved with that vibration. ε∞, which doesn't depend on the vibrations, is 3.56."]}, "run_times": {"this_property": ["r²SCAN DFPT Γ-point phonons, permittivity and Born charges with their ground state (13 atoms, 50 k-points): 3.9 min on 16 vCPUs (AMD EPYC).", "r²SCAN single point with band energies, 7 runs (13 atoms, 50 k-points): from 4 s to 10 s (both of those: bands at 16 k-points) on 4 vCPUs, summing to 48 s.", "r²SCAN single point with band energies (13 atoms, 50 k-points, bands at 98 k-points): 4 s on 16 vCPUs (AMD EPYC).", "Together these used 66 vCPU-minutes."]}}